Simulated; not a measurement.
{"formula": "Sr(BF4)Br", "space_group": "Pmn2_1", "property": "electric field gradients and quadrupole couplings", "method": {"name": "r²SCAN", "program": "dft", "known_error": "In our tests on 74 crystals, 83 quadrupole couplings of various elements lay typically 10% from the measured ones, and within 25% four times in five, though small ones can be far off."}, "notes": ["The gradients are for atoms at rest. Vzz is the tensor's principal value of largest size. A coupling is the size of eQVzz/h, for the isotope's tabulated quadrupole moment Q (Stone, IAEA, INDC(NDS)-0833, 2021). A site's number counts its element's sites in the structure's order.", "The remaining notes are on the crystal's structure and ground state.", "The gap of a halide in r²SCAN is typically 25 to 35% too narrow, by our tests."], "caution": "The crystal's structure or ground state is in some doubt; see the notes after the results.", "structure": {"cell": {"a": 5.248, "b": 9.154, "c": 4.51}, "sites": [["Sr", "2a", 0, 0.212, 0], ["B", "2a", 0, 0.626, -0.0702], ["Br", "2a", 0, 0.9691, 0.5042], ["F", "2a", 0, 0.4829, 0.0365], ["F", "2a", 0, 0.6284, 0.6218], ["F", "4b", 0.222, 0.6985, 0.0305]], "relaxed_in": "r²SCAN", "starting_structure": "a calculated one, made by putting other elements into a structure from the Materials Project or the Crystallography Open Database and relaxing it with the learned potential PET-OMat"}, "values": {"sites": {"Sr": {"Vzz_1e21_V_per_m2": -3.37, "asymmetry": 0.59, "isotope": "87Sr", "quadrupole_coupling_size_MHz": 24.8, "highest_NQR_line_MHz": 4.02}, "B": {"Vzz_1e21_V_per_m2": -0.22, "asymmetry": 0.4, "isotope": "11B", "quadrupole_coupling_size_MHz": 0.22, "highest_NQR_line_MHz": 0.113}, "Br": {"Vzz_1e21_V_per_m2": 5.27, "asymmetry": 0.18, "Vzz_axis": "along b (towards a neighbouring F)", "isotope": "79Br", "quadrupole_coupling_size_MHz": 39.3, "highest_NQR_line_MHz": 19.8}, "F1": {"Vzz_1e21_V_per_m2": 15.7, "asymmetry": 0.05}, "F2": {"Vzz_1e21_V_per_m2": 14.2, "asymmetry": 0.13}, "F3": {"Vzz_1e21_V_per_m2": 14.9, "asymmetry": 0.19}}}, "ground_state": {"method": "r²SCAN", "program": "dft", "energy_above_hull_meV_per_atom": 14, "magnetic_order": "none"}, "notes_on_the_results": {"notes": ["By Löwdin's projections, Br's p orbital along the axis of Vzz holds 1.79 electrons, and the two across it 1.82 each on average. These counts move charge from anions to cations, so they compare only between sites with like neighbours, and to about 0.03 electron. In our tests an imbalance of under 0.2 electron followed the gradient poorly.", "The remaining notes are on the crystal's structure and ground state.", "The crystal's relaxation moved far from the starting structure."]}, "run_times": {"this_property": ["r²SCAN single point with electric field gradients (14 atoms, 180 k-points): 28 s on 4 vCPUs (Intel Xeon).", "r²SCAN single point (14 atoms, 180 k-points): 32 s on 4 vCPUs (Intel Xeon).", "Together these used 4.0 vCPU-minutes."]}}